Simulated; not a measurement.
{"formula": "Sr4LaMn5O13", "space_group": "Pm", "property": "band gap and magnetic moments under pressure", "method": {"name": "r²SCAN+U (U = 1.7 eV on Mn), from cells of slightly less and more volume with the shape and atoms relaxed, at 0 K", "program": "dft", "known_error": "In our tests of r²SCAN on nine mostly stiff crystals without moments, the gap's dE/d ln V was on average 1.0 eV from the measured one and its dE/dP 7 meV per GPa, though a soft crystal's error per GPa can be many times that, and those tests say nothing of a magnet's slopes."}, "notes": ["The remaining notes are on the crystal's structure and ground state.", "In our tests on oxides, the gap in r²SCAN with a U missed measured ones by 0.5 eV on average, and was about as often too wide as too narrow.", "r²SCAN+U can choose the wrong magnetic order, or give one to a crystal that really has none."], "caution": "Some of these results are doubtful; see the notes after them.", "values": {"gap_slope_with_pressure_meV_per_GPa": -8.1, "gap_slope_with_log_volume_eV": 1.07, "least_direct_gap_slope_with_log_volume_eV": 0.89, "log_moment_slope_with_log_volume": 0.22, "hydrostatic_bulk_modulus_GPa": 132}, "structure": {"cell": {"a": 8.758, "b": 3.819, "c": 8.625, "beta": 88.79}, "sites": [["Sr", "1a", 0, 0, 0], ["Sr", "1a", 0.1576, 0, 0.6026], ["Sr", "1a", 0.3724, 0, 0.2242], ["Sr", "1a", 0.7592, 0, 0.4372], ["La", "1a", 0.5974, 0, 0.8372], ["Mn", "1b", 0.0682, 0.5, 0.3152], ["Mn", "1b", 0.2863, 0.5, 0.9112], ["Mn", "1b", 0.4648, 0.5, 0.5287], ["Mn", "1b", 0.6865, 0.5, 0.127], ["Mn", "1b", 0.881, 0.5, 0.7186], ["O", "1a", 0.0406, 0, 0.3022], ["O", "1a", 0.3072, 0, 0.8876], ["O", "1a", 0.4556, 0, 0.5564], ["O", "1a", 0.7086, 0, 0.1301], ["O", "1a", 0.8713, 0, 0.72], ["O", "1b", 0.1065, 0.5, 0.7978], ["O", "1b", 0.1674, 0.5, 0.1197], ["O", "1b", 0.275, 0.5, 0.4268], ["O", "1b", 0.4855, 0.5, 1.0034], ["O", "1b", 0.5919, 0.5, 0.3225], ["O", "1b", 0.6395, 0.5, 0.6559], ["O", "1b", 0.8004, 0.5, 0.9311], ["O", "1b", 0.9469, 0.5, 0.5057]], "relaxed_in": "r²SCAN+U (U = 1.7 eV on Mn)", "starting_structure": "a calculated one from the Materials Project"}, "ground_state": {"method": "r²SCAN+U", "program": "dft", "energy_above_hull_meV_per_atom": 2, "band_gap_eV": 1.28, "magnetic_order": "antiferromagnetic"}, "notes_on_the_results": {"notes": ["With 2% less and more volume (steps of 0.02 in ln V), and the shape and atoms relaxed, in the same magnetic order, the pressure changes by +2.76 and −2.54 GPa, which is a bulk modulus of 132 GPa. Each 1% of volume changes a by 0.40%, b by 0.22% and c by 0.38%, and the angles too.", "The r²SCAN+U gap changes by −23 meV when squeezed and by +20 meV when stretched, so dE/d ln V is 1.07 eV and dE/dP is −8.1 meV per GPa.", "The least direct gap changes by −19 meV when squeezed and by +17 meV when stretched, so its dE/d ln V is 0.89 eV and its dE/dP is −6.7 meV per GPa.", "The integral of the spin density's size, which is 0.88 μB per atom, changes by −0.44% when squeezed and by +0.44% when stretched, so d ln m/d ln V is 0.22.", "A slope of under 1 eV in the volume is within the method's error, so even its sign is unsure."]}, "run_times": {"this_property": ["r²SCAN+U relaxation in a fixed cell, 7 runs (46 atoms, 72 k-points, spin-polarised): from 96 s (4 steps) to 7.5 min (6 steps) on 16 vCPUs, summing to 25 min.", "r²SCAN+U single point with band energies, 3 runs (46 atoms, 72 k-points, spin-polarised): from 96 s to 2.2 min (both of those: bands at 18 k-points) on 16 vCPUs (Intel Xeon), summing to 5.9 min.", "Together these used 8.2 vCPU-hours."]}}